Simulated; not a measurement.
{"formula": "Sc6SiBi2", "space_group": "P-62m", "property": "magnetic ordering temperature, exchange couplings and magnons", "method": {"name": "r²SCAN linear response, with a classical Monte Carlo", "program": "The DFT code and UppASD 6.0.2"}, "notes": ["The spins are turned slightly, with all the electrons free to relax, and the energy is mapped on E = −Σ J e·e over pairs of unit vectors, so a positive J favours parallel spins.", "The Curie–Weiss temperature is much rougher than an ordering temperature, and can have the wrong sign where couplings compete.", "A coupling's neighbours are the number of such pairs that an atom of its first site has, on average.", "An element's sites are numbered as they come in the structure.", "The values leave out spin–orbit coupling.", "The remaining notes are on the crystal's structure and ground state.", "r²SCAN can give a metal moments that are too large, or that the real one lacks, and can choose the wrong order."], "caution": "Some of these results are doubtful; see the notes after them.", "values": {"curie_temperature_K": 185, "mean_field_temperature_K": 376, "curie_weiss_temperature_K": 366, "model_keeps_the_order": true, "magnon_bandwidth_meV": 517, "mean_spins_with_what_they_induce_μB": {"Sc1": 0.55, "Sc2": 0.74}, "chief_couplings": [{"pair": "Sc2–Sc2", "distance_Å": 3.13, "neighbours": 2, "J_meV": 15.3}, {"pair": "Sc2–Sc2", "distance_Å": 4.11, "neighbours": 2, "J_meV": -2.4}, {"pair": "Sc2–Sc2", "distance_Å": 5.18, "neighbours": 4, "J_meV": 4.6}, {"pair": "Sc1–Sc2", "distance_Å": 3.31, "neighbours": 4, "J_meV": 20.0}, {"pair": "Sc1–Sc2", "distance_Å": 3.53, "neighbours": 2, "J_meV": 5.8}, {"pair": "Sc1–Sc2", "distance_Å": 5.73, "neighbours": 4, "J_meV": 2.5}, {"pair": "Sc1–Sc1", "distance_Å": 4.1, "neighbours": 2, "J_meV": -3.6}, {"pair": "Sc1–Sc1", "distance_Å": 4.1, "neighbours": 4, "J_meV": -0.8}, {"pair": "Sc1–Sc1", "distance_Å": 5.15, "neighbours": 2, "J_meV": -5.9}]}, "structure": {"cell": {"a": 7.647, "c": 4.107}, "sites": [["Sc", "3f", 0.3886, 0, 0], ["Sc", "3g", 0.7637, 0, 0.5], ["Si", "1a", 0, 0, 0], ["Bi", "2d", "1/3", "2/3", 0.5]], "relaxed_in": "r²SCAN", "starting_structure": "a calculated one from the Alexandria database"}, "ground_state": {"method": "r²SCAN", "program": "dft", "energy_above_hull_meV_per_atom": 1, "magnetic_order": "ferromagnetic", "kind_of_order_is_decided_in_this_method": false}, "notes_on_the_results": {"notes": ["In this calculation it is a metal. The moments on Si (0.13 μB) and Bi (0.11 μB) count as induced, and not as spins. Induced moments are by Hirshfeld's partitioning.", "All of one atom's couplings add up to: Sc1 +37.1, Sc2 +132 meV. The model fades them out between 12 and 24 Å, and each sum is of the faded ones, though the chief couplings are given whole. Couplings that aren't listed change these sums markedly.", "In the model this order is stable against every small turn, so no spiral, canting or other order lies lower.", "Moments this small change their size as they turn, which the model leaves out, so the temperatures may be wrong by a factor of two or more. Couplings that oppose this order cancel 50% of those that favour it. The Monte Carlo's figure is sensitive to errors in that share.", "The magnons are from linear spin-wave theory without anisotropy, and the stiffness D of ħω = Dq² is 94 meV Å², the geometric mean of three principal values that run from 9.6 to 290. That is an exchange stiffness A of 0.70 pJ/m. But the long waves depend too much on distant couplings for that to be given as a value. The higher magnons would be broadened by the electrons' spin flips. The model holds these small moments at a fixed size, so its magnons may be far off.", "The response is on a k-mesh of 588 points, with a smearing of 0.1 eV.", "A metal's distant couplings converge slowly. In our test on 142 metals of up to 16 atoms, by the force theorem, a k-mesh 1.5 times as fine, with the couplings faded out by 36 Å, changed the mean-field temperature by a median 1%. It changed those stiffnesses and magnon speeds that we would give as values by a median 3%, and one in ten by over 14%, and it reversed the order's stability against small turns in 9 of the metals.", "The remaining notes are on the crystal's structure and ground state.", "The magnetic order is undecided, since the lowest states are too close to rank with confidence."]}, "run_times": {"this_property": ["r²SCAN single point (9 atoms, 112 k-points, spin-polarised, light settings): 21 s on 4 vCPUs (AMD EPYC).", "r²SCAN single point with exchange couplings (9 atoms, 588 k-points, spin-polarised): 36 min on 16 vCPUs (Intel Xeon).", "UppASD, classical Heisenberg Monte Carlo temperature scan with the model's ground state and spin waves (6 spins and 5,064 couplings per cell, supercells of some thousands of spins): 8.5 min on 4 vCPUs (AMD EPYC).", "Together these used 10 vCPU-hours."]}}